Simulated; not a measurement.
{"formula": "Ca2SnGe2", "space_group": "P4/mbm", "property": "barrier to an atom's migration", "of": {"atom": "Ca", "mechanism": "interstitial", "path": "the easiest"}, "method": {"name": "a search for hops in the learned potential PET-MAD, which gave no path to be calculated in r²SCAN", "program": "UPET 0.3.1 and ASE 3.30", "known_error": "For self-interstitials in our tests, plain r²SCAN was within 0.06 eV of the measured barrier in four pure metals, and 0.8 eV above it in platinum."}, "notes": ["The search ran in the learned potential PET-MAD, in a supercell of 60 atoms that repeats every 10.5 Å, with the crystal's lattice held. The interstitial and its saddles were then relaxed again in a cell of 240 atoms (20.0 Å), whose energies are given.", "Within one search, any second potential only recalculates the energies, with no atom moved, and its figures aren't given here.", "The values leave out spin–orbit coupling."], "structure": {"cell": {"a": 7.414, "c": 4.457}, "sites": [["Ca", "4g", 0.1773, 0.6773, 0], ["Sn", "2b", 0, 0, 0.5], ["Ge", "4h", 0.381, 0.881, 0.5]], "relaxed_in": "r²SCAN", "starting_structure": "a calculated one from the Materials Project"}, "values": {"barrier_eV": null}, "ground_state": {"method": "r²SCAN", "program": "dft", "energy_above_hull_meV_per_atom": 19, "magnetic_order": "none"}, "notes_on_the_results": {"notes": ["No barrier is given, since in the learned potential PET-MAD the extra Ca takes a site of Sn and pushes that atom out, which would then move on in its place.", "The interstitial is at (0.00, 0.00, 0.50), with 4 Ge at 2.98 Å and 1 Sn at 3.11 Å (2 atoms of Sn have moved up to 3.0 Å).", "Energies are counted from the interstitial's lowest form. The lowest hops are one in which 2 atoms move together, by 5.61 and 3.48 Å, with its saddle at 1.22 eV (4.29 in the smaller cell); one in which 2 atoms move together, by 3.47 and 3.47 Å, at 1.23 eV; one in which 2 atoms move together, by 3.57 and 3.47 Å, at 2.09 eV in the smaller cell; one of 4.46 Å along c, at 2.46 eV. A saddle that is given only for the smaller cell couldn't be followed into the larger. Of 6 candidate hops, 4 were followed to a saddle.", "As the potential relaxes them, without DFT, the hops that it followed to a saddle cross the crystal in all three directions at 1.22 eV, which fails a check and may be far off. That figure doesn't count as a value. Every barrier, place, length and energy here, but the perfect crystal's, comes from structures that the learned potential relaxed and DFT didn't."]}, "run_times": {"this_property": ["The learned potential PET-MAD, relaxations and nudged elastic bands for an interstitial's hops, then single points of the smaller cell in PET-OMat (61 atoms, at least 4 paths, minima and saddles relaxed again with 241 atoms): 9.2 min on 16 vCPUs (Intel Xeon)."]}}